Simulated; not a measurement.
{"formula": "ZrCu2Al5", "space_group": "I4/mmm", "property": "optical response and colour of a metal", "method": {"name": "r²SCAN", "program": "dft", "known_error": "In our tests on 21 metals, its reflectance near 633 nm missed the measured one by 4 percentage points in the median, but by 19 to 28 in copper, TiN and AuAl₂, and in an earlier test by 38 in VN."}, "notes": ["The spectrum is that of independent particles, without local fields or spin–orbit coupling. The free electrons' damping isn't calculated, but taken as 0.1 eV. The transitions between bands are smeared by 0.1 eV, and their lifetimes, which would smooth peaks and dips, are left out.", "A reflectance is a flat surface's at normal incidence, and the colour is that of its mirror reflection in daylight. They and ε are means over polarisations. The film is free-standing and has that mean ε, and the sunlight is AM1.5G. The sphere is far smaller than the wavelength, and a value for a range is a mean over photon energy. The dip is the lowest clear local minimum from 390 to 750 nm, and its place is only rough.", "r²SCAN puts the filled d bands of Cu too high, so any transitions from them begin too low, in a true metal by some tenths of an eV.", "The lowest plasmon is taken as the first energy at which ε₁ rises through zero with an ε₂ under 2, or under 5 if that zero is sharp. The strongest peak of energy loss can lie far higher. Over 8 eV ε₁ often grazes zero, so the plasmon can be many eV wide, and another zero could have counted. Its energy hasn't been tested against measurement."], "structure": {"cell": {"a": 4.077, "c": 14.454}, "sites": [["Zr", "2a", 0, 0, 0], ["Cu", "4e", 0, 0, 0.2434], ["Al", "2b", 0, 0, 0.5], ["Al", "8g", 0, 0.5, 0.1442]], "relaxed_in": "r²SCAN", "starting_structure": "a calculated one, made by putting other elements into a structure from the Materials Project or the Crystallography Open Database and relaxing it with the learned potential PET-OMat"}, "values": {"unscreened_plasma_energy_of_free_electrons_eV": 5.17, "least_unscreened_plasma_energy_over_polarisations_eV": 3.44, "polarisation_of_plasmon_and_onset": "across c", "lowest_plasmon_eV": 16.81, "interband_onset_eV": null, "reflectance_percent": {"450 nm": 54, "550 nm": 56, "633 nm": 55, "650 nm": 55}, "permittivity_at_633_nm": {"ε1": 3.9, "ε2": 25}, "dip_in_reflectance": {"wavelength_nm": 460, "reflectance_percent": 54}, "interband_ε2": {"0.5 eV": 33, "0.75 eV": 23, "1 eV": 30, "1.25 eV": 30, "1.5 eV": 30, "2 eV": 25, "3 eV": 23, "5 eV": 8.5}, "colour_CIELAB": {"L*": 79, "a*": -1, "b*": 1, "C*": 1}, "sunlight_absorbed_by_an_opaque_piece_percent": 40, "daylight_through_a_10_nm_film_percent": 17, "width_of_hyperbolic_range_eV": 0.14, "absorption_of_a_small_sphere_in_water_um2_per_um3": {"400 to 700 nm": 11, "700 to 1350 nm": 4.9}, "mean_interband_ε2_from_800_to_2500_nm": 28}, "ground_state": {"method": "r²SCAN", "program": "dft", "energy_above_hull_meV_per_atom": 19, "magnetic_order": "none"}, "notes_on_the_results": {"notes": ["The free electrons' plasma energy is 5.17 eV (5.8 across c and 3.4 along c). The plasmon is given for light polarised across c, where the crystal conducts best. That polarisation's ε₁ first rises through zero at 1.69 eV, but with an ε₂ of 22 that is too damped to count as a plasmon. The lowest zero that is sharp, or has little loss, is the plasmon at 16.81 eV.", "Up to 8 eV, the mean ε₂ of the transitions between bands has a local peak of 31 at 1.4 eV. For light polarised across c, the ε₂ of the transitions between bands is already over 1 at 0.3 eV, the lowest energy that is looked at, so no onset is given. A clear window, in which it stays under 1 just above the plasmon, is looked for only where the plasmon lies under 5 eV.", "At 633 nm, depending on the polarisation, it reflects 52% across c and 60% along c, a contrast of 8 points.", "The absorption of a small sphere of it in water has no strong, clear peak between 0.5 and 5 eV, but rises to 51 μm² per μm³ by 5 eV. The sphere's plasmon needs ε₁ near −3.5 and a small ε₂.", "From 0.71 eV to 0.85 eV the crystal is hyperbolic: ε₁ is negative for one polarisation and positive for another, and in both larger in size than ε₂. The loss matters least at 0.76 eV, where ε is −44 + 30i across c and 33 + 30i along c. Its lower end is set by the positive ε₁, and just beyond it ε is 26 + 27i along c. Its upper end is set by the positive ε₁, and just beyond it ε is 38 + 39i along c."]}, "run_times": {"this_property": ["r²SCAN single point with independent-particle optics (8 atoms, 512 k-points, 43 empty bands, k·p interpolation between the k-points): 4.1 min on 4 vCPUs (AMD EPYC)."]}}